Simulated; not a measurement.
{"material": "amorphous SiO₂/largely crystalline HfO₂ with an oxide layer of 50% Dy and 50% Gd", "family": "dipole layers between amorphous silica and largely crystalline hafnia", "design": {"dopant": "Dy", "codopant": "Gd", "share": 50}, "added_cations_1e14_per_cm2": {"Dy": 3.63, "Gd": 3.63}, "method": "Learned potentials made this structure. NEP89 quenched the two films, and PET-MAD relaxed them, and then, with every mass set to 25 u, melted the middle of the stack at 5000 K, held it at 3200 K for 4.5 ps, cooled it to 1400 K in 9 ps and then to 100 K, and relaxed it. r²SCAN in VASP at 420 eV (PAW, Γ point, dipole correction) then relaxed it for up to 12 steps, towards 0.12 eV/Å. Atoms tagged 0 stayed where the potentials put them, and those tagged 2 moved as one body. A threshold shift is the vacuum step of a blank, which is the same stack with a layer of HfO₂, less this stack's. The learned potential is poor for open 4f shells, so it melted Y in place of Dy, and only the DFT relaxation tells the two apart. There Dy is trivalent, with its 4f electrons held in the core, so their levels are left out of the gap. The learned potential is poor for open 4f shells, so it melted Y in place of Gd, and only the DFT relaxation tells the two apart. There Gd is trivalent, with its 4f electrons held in the core, so their levels are left out of the gap. Our DFT code has no PAW file of Eu, Gd or Yb with 4f in the core, so VASP calculated these cells. The undoped ones are our DFT code's.", "check_against_measurements": "This method missed its check: for six elements, differences between mean shifts were 0.32 V off, where 0.25 was allowed and predicting no change gives 0.44. That supports a large change's direction, and not its size. The other quantities are unchecked. Measured with Dy alone, in other stacks: about −0.25 V from a 1 nm cap, of which an unknown share reached the interface (Van Elshocht et al., Journal of Vacuum Science and Technology B 27, 209, 2009). Measured with Gd alone, in other stacks: about −0.35 V from a cap of unknown dose, though +0.11 V without the gate's silicon overlayer (Caraveo-Frescas et al., Applied Physics Letters, 2012).", "limits": "There is no silicon channel, gate metal or fixed charge, and the layer was put at the interface by hand. The potentials have no explicit long-range electrostatics. PET-MAD's energies favour large dipoles more than r²SCAN's do, so it probably exaggerates differences between layers. The slab's free faces can set its gap. The melt's height is fixed by an assumed volume for each oxide, which the added thickness mostly repeats.", "note": "This is one small glass. Its step scatters from glass to glass by 0.6 to 1.2 V, depending on the layer, so only the mean of many is a prediction. A state's shares are of its weight inside VASP's PAW spheres, and another division would give other shares.", "caution": "Some of these results are doubtful; see the notes after them.", "zero_of_the_shifts": "The blank only adds HfO₂ to HfO₂, which should shift nothing, yet its vacuum step lies 0.26 ± 0.05 V from that of the stack with no layer, for an unknown cause. So the zero of these shifts is unsure by about that much, and those from the blank were mostly more negative than the measured ones.", "threshold_shift_of_all_cells_V": {"mean": -0.397, "standard_error": 0.07, "cells": 128, "mean_from_the_stack_with_no_layer": -0.133}, "r2SCAN": {"vacuum_step_hafnia_less_silica_eV": -2.133, "slab_gap_eV": 3.876, "highest_filled_state_shares": {"Si": 0.02, "O": 0.95, "Hf": 0.0, "Gd": 0.02, "Dy": 0.01}, "lowest_empty_state_shares": {"Si": 0.0, "O": 0.14, "Hf": 0.86, "Gd": 0.0, "Dy": 0.0}, "threshold_shift_V": -0.269, "largest_force_left_eV_per_angstrom": 0.231, "dopants": {"Dy": {"effective_coordination_number": 4.96, "oxygen_bond_angstrom": 2.244, "share_of_its_oxygens_on_Si": 0.62, "share_of_its_oxygens_on_Hf": 0.44}, "Gd": {"effective_coordination_number": 5.09, "oxygen_bond_angstrom": 2.282, "share_of_its_oxygens_on_Si": 0.45, "share_of_its_oxygens_on_Hf": 0.6}}, "Si_O_Si_bridges": 40, "oxygens_on_one_Si": 16, "O_O_bonds": 0}, "structure_from_the_learned_potentials": {"cell_angstrom": [10.5, 10.5, 29.0], "elements": "Si O O O O O Si Si Si O O Si O O O O Si O Si O O Si Si O O O Si O O Si O O Si Si O Si O Si O O Si Si Si O O O O O Si O O O O O O O O O Si O O O Si O Si O Si O O O Si O Hf Hf Hf O O O O O O O O O O O O Hf Hf Hf O O Hf Hf Hf O Hf Hf O Hf Hf O O O O O Hf O O O Hf Hf O Hf O O O Hf O Hf O O O O O O O O Hf O O O O O O Hf Hf Hf O Hf O O O O Gd O Dy O O O Gd Dy O Gd Dy O Dy O O O O O O Gd", "tags": "11100010111010010101100000010100011110001100100101010010101101101001010122221122211221111112112221212121112211112111221221111222221221212221112211111111111111111111", "positions_angstrom": [[9.859, 6.393, 10.722], [9.138, 5.296, 9.726], [4.12, 9.992, 9.556], [1.648, 9.165, 5.494], [3.771, 7.743, 5.116], [7.476, 1.032, 5.757], [2.093, 3.055, 14.03], [8.667, 5.42, 8.171], [8.83, 9.632, 13.738], [9.487, 6.14, 12.271], [5.253, 3.558, 11.199], [5.131, 8.196, 5.903], [6.088, 1.106, 10.233], [7.151, 5.95, 8.051], [3.136, 3.356, 7.06], [9.548, 7.869, 10.259], [9.757, 3.975, 6.148], [3.254, 5.675, 16.509], [4.71, 3.02, 7.032], [0.915, 4.161, 14.335], [2.095, 4.449, 9.16], [0.182, 9.459, 6.11], [2.316, 7.725, 5.813], [6.136, 0.165, 7.78], [9.752, 8.157, 5.773], [8.655, 4.036, 7.337], [6.038, 0.501, 6.22], [1.87, 10.326, 11.394], [9.465, 2.635, 5.343], [2.397, 5.671, 10.193], [4.958, 1.707, 6.094], [1.26, 6.576, 5.394], [10.224, 6.617, 5.958], [3.486, 0.096, 10.963], [4.422, 7.812, 14.09], [5.024, 2.34, 10.15], [9.526, 8.534, 14.711], [5.891, 5.716, 7.062], [1.317, 1.88, 8.361], [0.708, 3.971, 6.865], [5.76, 10.241, 9.297], [4.422, 4.433, 12.307], [0.189, 0.71, 8.52], [9.818, 6.382, 7.53], [8.134, 0.418, 14.438], [0.458, 9.828, 7.686], [9.933, 0.17, 5.395], [6.522, 4.61, 16.5], [9.016, 1.282, 6.111], [1.375, 1.897, 13.104], [6.062, 6.858, 5.888], [10.167, 0.438, 9.983], [9.345, 1.273, 7.731], [4.539, 5.926, 7.953], [3.254, 7.038, 9.757], [2.402, 7.455, 7.423], [9.947, 10.373, 12.681], [9.585, 5.311, 5.22], [1.05, 0.341, 12.738], [3.606, 1.71, 10.707], [4.741, 8.423, 7.474], [2.453, 2.588, 15.585], [7.955, 4.575, 15.75], [5.104, 2.772, 8.576], [8.121, 1.461, 15.677], [5.697, 9.625, 5.397], [1.774, 3.389, 7.93], [1.011, 6.236, 10.758], [5.662, 4.224, 6.462], [5.42, 5.389, 13.091], [3.788, 7.325, 8.23], [6.726, 9.111, 9.811], [4.469, 4.443, 23.444], [7.969, 9.696, 23.462], [6.219, 1.779, 22.347], [7.969, 0.664, 22.069], [2.703, 9.727, 19.721], [4.796, 10.152, 18.166], [6.22, 8.402, 23.831], [4.47, 3.19, 21.859], [7.972, 8.445, 21.876], [2.688, 4.541, 20.003], [9.856, 4.529, 19.929], [6.217, 5.591, 23.876], [6.216, 0.345, 23.883], [4.299, 7.424, 18.18], [6.2, 7.334, 19.999], [2.69, 5.969, 18.566], [4.565, 8.812, 19.727], [6.238, 6.357, 18.034], [5.903, 7.194, 16.151], [4.469, 0.663, 22.062], [9.642, 5.999, 18.552], [1.038, 3.318, 19.745], [4.468, 9.698, 23.459], [0.968, 0.664, 22.062], [0.969, 4.445, 23.449], [8.124, 3.407, 19.83], [4.471, 8.443, 21.875], [6.367, 0.868, 18.387], [7.967, 4.443, 23.447], [0.92, 2.019, 18.165], [2.719, 0.348, 23.88], [9.607, 1.206, 16.385], [1.062, 4.635, 18.05], [4.725, 4.86, 18.513], [2.72, 7.033, 22.356], [9.715, 3.151, 23.822], [9.806, 2.007, 20.236], [6.679, 1.331, 16.393], [4.315, 3.27, 19.758], [0.973, 8.635, 19.693], [9.722, 8.404, 23.832], [7.974, 8.708, 19.724], [0.906, 7.2, 18.155], [0.712, 9.9, 17.929], [7.969, 5.919, 22.064], [9.718, 1.782, 22.351], [9.755, 9.784, 20.01], [9.72, 7.034, 22.357], [2.721, 5.592, 23.877], [4.39, 2.272, 17.961], [8.166, 2.199, 18.318], [9.703, 7.254, 20.198], [2.742, 2.013, 20.165], [2.72, 3.152, 23.814], [0.964, 3.191, 21.865], [9.72, 0.347, 23.884], [2.719, 1.78, 22.345], [7.968, 3.192, 21.862], [6.318, 9.924, 20.076], [9.719, 5.592, 23.877], [0.97, 5.916, 22.063], [2.937, 9.246, 16.449], [0.969, 8.442, 21.875], [9.717, 0.73, 18.53], [0.969, 9.698, 23.458], [6.22, 7.034, 22.355], [6.218, 3.15, 23.816], [3.878, 7.557, 15.982], [8.111, 7.375, 18.105], [6.193, 2.314, 20.072], [4.47, 5.916, 22.058], [2.719, 8.404, 23.829], [8.6, 9.625, 10.692], [1.674, 7.31, 14.68], [0.338, 3.231, 16.395], [7.762, 8.856, 12.821], [9.308, 4.951, 16.661], [3.554, 3.549, 13.456], [2.794, 0.508, 17.943], [10.279, 6.145, 14.158], [7.594, 5.066, 18.938], [6.501, 7.106, 13.854], [2.794, 8.311, 12.856], [8.334, 3.059, 15.215], [0.87, 9.015, 15.842], [3.221, 5.218, 11.521], [7.99, 10.13, 18.191], [1.63, 9.924, 13.936], [2.63, 7.235, 20.202], [8.069, 5.693, 14.603], [4.176, 9.799, 12.158], [4.433, 3.804, 16.373]]}, "structure_after_r2SCAN": {"cell_angstrom": [10.5, 10.5, 29.0], "elements": "Si O O O O O Si Si Si O O Si O O O O Si O Si O O Si Si O O O Si O O Si O O Si Si O Si O Si O O Si Si Si O O O O O Si O O O O O O O O O Si O O O Si O Si O Si O O O Si O Hf Hf Hf O O O O O O O O O O O O Hf Hf Hf O O Hf Hf Hf O Hf Hf O Hf Hf O O O O O Hf O O O Hf Hf O Hf O O O Hf O Hf O O O O O O O O Hf O O O O O O Hf Hf Hf O Hf O O O O Gd O Dy O O O Gd Dy O Gd Dy O Dy O O O O O O Gd", "tags": "11100010111010010101100000010100011110001100100101010010101101101001010122221122211221111112112221212121112211112111221221111222221221212221112211111111111111111111", "positions_angstrom": [[9.937, 6.261, 10.719], [9.202, 5.216, 9.693], [4.226, 9.803, 9.499], [1.648, 9.165, 5.494], [3.771, 7.743, 5.116], [7.476, 1.032, 5.757], [2.279, 2.613, 13.801], [8.667, 5.42, 8.171], [9.127, 9.11, 13.543], [9.337, 6.008, 12.189], [5.415, 3.41, 11.103], [5.131, 8.196, 5.903], [6.172, 0.953, 10.182], [7.151, 5.95, 8.051], [3.136, 3.356, 7.06], [9.865, 7.748, 10.178], [9.757, 3.975, 6.148], [3.663, 5.16, 16.225], [4.71, 3.02, 7.032], [1.128, 3.734, 14.118], [2.122, 4.412, 9.195], [0.182, 9.459, 6.11], [2.316, 7.725, 5.813], [6.136, 0.165, 7.78], [9.752, 8.157, 5.773], [8.655, 4.036, 7.337], [6.038, 0.501, 6.22], [2.023, 10.019, 11.141], [9.465, 2.635, 5.343], [2.482, 5.575, 10.266], [4.958, 1.707, 6.094], [1.26, 6.576, 5.394], [10.224, 6.617, 5.958], [3.607, -0.065, 10.882], [4.886, 7.448, 13.839], [5.12, 2.193, 10.086], [9.866, 7.977, 14.452], [5.891, 5.716, 7.062], [1.317, 1.88, 8.361], [0.708, 3.971, 6.865], [5.845, 10.093, 9.245], [4.586, 4.183, 12.259], [0.189, 0.71, 8.52], [9.818, 6.382, 7.53], [8.448, -0.126, 14.276], [0.458, 9.828, 7.686], [9.933, 0.17, 5.395], [6.944, 4.052, 16.262], [9.016, 1.282, 6.111], [1.523, 1.462, 12.926], [6.062, 6.858, 5.888], [10.215, 0.43, 9.998], [9.345, 1.273, 7.731], [4.539, 5.926, 7.953], [3.208, 7.003, 9.774], [2.402, 7.455, 7.423], [10.194, 9.889, 12.508], [9.585, 5.311, 5.22], [1.255, -0.094, 12.534], [3.703, 1.552, 10.626], [4.741, 8.423, 7.474], [2.711, 2.12, 15.317], [8.398, 4.002, 15.57], [5.104, 2.772, 8.576], [8.541, 0.89, 15.515], [5.697, 9.625, 5.397], [1.774, 3.389, 7.93], [1.09, 5.941, 11.049], [5.662, 4.224, 6.462], [5.609, 4.886, 13.247], [3.788, 7.325, 8.23], [6.814, 8.928, 9.658], [4.923, 3.861, 23.139], [8.423, 9.114, 23.157], [6.673, 1.197, 22.042], [8.423, 0.082, 21.765], [3.143, 9.142, 19.461], [5.239, 9.601, 17.927], [6.675, 7.82, 23.526], [4.924, 2.608, 21.554], [8.427, 7.863, 21.572], [3.136, 3.961, 19.698], [10.292, 3.941, 19.643], [6.671, 5.009, 23.572], [6.67, -0.237, 23.578], [4.714, 6.886, 17.889], [6.624, 6.756, 19.718], [3.127, 5.404, 18.279], [4.992, 8.23, 19.446], [6.659, 5.78, 17.777], [6.314, 6.622, 15.9], [4.923, 0.081, 21.757], [10.088, 5.433, 18.308], [1.484, 2.753, 19.461], [4.923, 9.116, 23.154], [1.423, 0.082, 21.758], [1.423, 3.863, 23.144], [8.569, 2.839, 19.535], [4.926, 7.861, 21.571], [6.809, 0.276, 18.157], [8.422, 3.861, 23.143], [1.319, 1.457, 17.909], [3.173, -0.234, 23.575], [10.045, 0.546, 16.145], [1.498, 4.071, 17.791], [5.147, 4.334, 18.239], [3.175, 6.451, 22.051], [10.17, 2.569, 23.518], [10.25, 1.422, 19.97], [7.089, 0.795, 16.218], [4.752, 2.712, 19.444], [1.42, 8.061, 19.417], [10.176, 7.822, 23.528], [8.416, 8.124, 19.45], [1.34, 6.621, 17.915], [1.146, 9.318, 17.692], [8.424, 5.337, 21.759], [10.172, 1.2, 22.046], [10.196, 9.192, 19.748], [10.175, 6.452, 22.052], [3.175, 5.01, 23.572], [4.771, 1.766, 17.651], [8.674, 1.645, 18.022], [10.145, 6.68, 19.936], [3.194, 1.446, 19.879], [3.174, 2.57, 23.51], [1.419, 2.609, 21.56], [10.174, -0.235, 23.579], [3.173, 1.198, 22.041], [8.423, 2.61, 21.557], [6.762, 9.325, 19.819], [10.173, 5.01, 23.572], [1.425, 5.334, 21.758], [3.346, 8.713, 16.173], [1.424, 7.86, 21.57], [10.169, 0.143, 18.288], [1.423, 9.116, 23.153], [6.674, 6.452, 22.051], [6.672, 2.568, 23.511], [4.293, 7.042, 15.688], [8.548, 6.796, 17.849], [6.638, 1.731, 19.765], [4.925, 5.334, 21.754], [3.173, 7.822, 23.524], [8.706, 9.443, 10.561], [2.117, 6.864, 14.426], [0.663, 2.681, 16.185], [7.996, 8.452, 12.619], [9.692, 4.39, 16.529], [3.669, 3.16, 13.173], [3.221, -0.019, 17.692], [10.659, 5.738, 13.809], [7.986, 4.499, 18.721], [7.007, 6.576, 13.657], [3.246, 7.96, 12.652], [8.82, 2.483, 15.08], [1.262, 8.541, 15.563], [3.502, 5.197, 11.513], [8.431, 9.567, 17.959], [1.914, 9.481, 13.692], [3.097, 6.656, 19.919], [8.553, 5.098, 14.417], [4.334, 9.711, 12.1], [4.815, 3.293, 16.009]]}, "notes_on_the_results": {"known_limit": "Where our DFT code holds a lanthanide's 4f shell in the core, it uses pslibrary's PAW files with an added f projector. That projector was set by agreement with VASP, so a repeat in VASP isn't wholly independent. "}, "run_times": ["melt and quench of 2 cells with the learned potential PET-MAD, 64 runs (164 atoms): 2,118 to 5,476 s each on 4 vCPUs (AMD EPYC, Intel Xeon).", "r²SCAN relaxation in VASP, 128 runs (164 atoms): 1,031 to 5,583 s each on 16 vCPUs (AMD EPYC, Intel Xeon).", "HSE06 single point in VASP, 4 runs (164 atoms): 1,487 to 2,239 s each on 16 vCPUs (AMD EPYC)."]}